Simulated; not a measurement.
{"formula": "Ba6BiSe2Br3", "space_group": "C2/m", "property": "relaxed structure and formation energy", "method": {"name": "r²SCAN+rVV10", "program": "dft"}, "notes": ["A learned potential took the relaxation's first steps, and DFT finished it. No distortion of lower symmetry was looked for, except any that an order of spins or orbitals brings, so the crystal may be unstable against one.", "The values with spin–orbit coupling rest on a further run, with no atom moved. All the others leave it out.", "The hull is built from a list of measured and predicted phases of these elements, in the same method. Most of those were relaxed by a learned potential and then loosely by DFT, which in a few left the potential's cell as it was.", "Without spin–orbit coupling, which lowers free atoms of Tl, Pb, Bi and Po, the cohesive energy is too high.", "The states at the Fermi level are averaged over about 0.1 eV.", "A label such as Ba1 counts that element's sites, in the structure's order.", "Our list of phases has no other structure of this formula, so none was compared."], "structure": {"cell": {"a": 8.263, "b": 14.295, "c": 8.122, "beta": 109.83}, "sites": [["Ba", "4i", 0.2652, 0, 0.7628], ["Ba", "8j", 0.2485, 0.3277, 0.7625], ["Bi", "2a", 0, 0, 0], ["Se", "4g", 0, 0.3333, 0], ["Br", "2d", 0, 0.5, 0.5], ["Br", "4h", 0, 0.1626, 0.5]], "relaxed_in": "r²SCAN+rVV10", "before_relaxation": {"source": "a calculated one from the Alexandria database", "space_group": "C2/m", "cell": {"a": 8.367, "b": 14.483, "c": 8.306, "beta": 109.68}, "sites": [["Ba", "4i", 0.2662, 0, 0.766], ["Ba", "8j", 0.2496, 0.3278, 0.7666], ["Bi", "2a", 0, 0, 0], ["Se", "4g", 0, 0.3334, 0], ["Br", "2d", 0, 0.5, 0.5], ["Br", "4h", 0, 0.1628, 0.5]]}}, "values": {"formation_energy_eV_per_atom": -2.01, "energy_above_hull_meV_per_atom": 19, "cohesive_energy_eV_per_atom": 4.16, "band_gap_eV": 0.0, "states_at_fermi_level_per_eV_per_atom": 0.37, "unenhanced_sommerfeld_coefficient_mJ_per_K2_per_mol_of_atoms": 0.87, "density_g_per_cm3": 5.26, "volume_Å3_per_atom": 37.6, "magnetic_order": "none", "formation_energy_with_spin_orbit_eV_per_atom": -2.006, "band_gap_with_spin_orbit_eV": 0.0, "states_at_fermi_level_with_spin_orbit_per_eV_per_atom": 0.37, "dimensions_of_bonding": 3, "is_polar": false, "nearest_neighbours_Å": {"Ba–Se": 3.26, "Ba–Br": 3.34, "Ba–Bi": 3.37}, "neighbours": {"Ba1": "2 Se at 3.26 Å, 3 Br (1 at 3.34 and 2 at 3.40 Å) and 1 Bi at 3.37 Å", "Ba2": "2 Se at 3.26 Å, 3 Br (1 at 3.37, 1 at 3.44 and 1 at 3.45 Å) and 1 Bi at 3.37 Å", "Bi": "6 Ba at 3.37 Å [octahedron, angles 86 to 94°]", "Se": "6 Ba at 3.26 Å", "Br1": "6 Ba (2 at 3.34 and 4 at 3.44 Å)", "Br2": "6 Ba (2 at 3.37, 2 at 3.40 and 2 at 3.45 Å)"}, "lowest_mixture_of_other_formulas": [{"formula": "Ba6Se5Br", "space_group": "C2/m", "share_of_atoms": 0.4, "formation_energy_eV_per_atom": -2.335, "structure_is_from": "Alexandria"}, {"formula": "BaBr2", "space_group": "Pnma", "share_of_atoms": 0.283, "formation_energy_eV_per_atom": -2.556, "structure_is_from": "the Materials Project"}, {"formula": "Ba5Bi3Br", "space_group": "P6_3/mcm", "share_of_atoms": 0.25, "formation_energy_eV_per_atom": -1.485, "structure_is_from": "our own calculations"}, {"formula": "Ba", "share_of_atoms": 0.067}], "energy_above_that_mixture_meV_per_atom": 19}, "notes_on_the_results": {"notes": ["Through its 2 Se and 3 Br, each Ba shares edges with 8 Ba, and corners with 9 Ba (Ba–Se/Br–Ba 90 to 180°). That count leaves out Bi.", "The formation energy is relative to bcc Ba, rhombohedral Bi, trigonal Se and solid Br₂.", "No moments survive from a start with parallel spins."], "on_the_method": {"known_error": "On compounds with a large volume per atom in our tests, it missed measured formation enthalpies by 0.06 eV per atom and volumes by 1.7% on average. Its competing phases and elements may have used any of our builds. Put on one zero, their energies agreed within 0.13 meV per atom in nine of ten, but about one magnetic run in fifty ended in another state."}}, "run_times": {"relaxation_and_ground_state": ["The learned potential PET-MAD, first guess at the structure, which DFT may not use (12 atoms): 15 s on 4 vCPUs (AMD EPYC).", "r²SCAN+rVV10 single point (12 atoms, 3×3×3 k-mesh, spin-polarised): 18 s on 4 vCPUs (Intel Xeon).", "r²SCAN+rVV10 single point, 2 runs (12 atoms, 80 k-points, light settings): 5 s and 9 s (spin-polarised) on 16 vCPUs (Intel Xeon).", "r²SCAN+rVV10 relaxation, 2 runs (12 atoms): 23 s (6×6×6 k-mesh, 2 steps) and 41 s (100 k-points, 6 steps) on 16 vCPUs (Intel Xeon).", "r²SCAN+rVV10 single point with band energies (12 atoms, 5×5×5 k-mesh, bands at 150 k-points): 25 s on 16 vCPUs (Intel Xeon).", "r²SCAN+rVV10 single point with density of states (12 atoms, 36 k-points, 288-point k-mesh for the density of states): 15 s on 16 vCPUs (Intel Xeon).", "r²SCAN+rVV10+SOC single point with density of states (12 atoms, 36 k-points, 288-point k-mesh for the density of states): 90 s on 16 vCPUs (Intel Xeon).", "Together these used 58 vCPU-minutes."]}}